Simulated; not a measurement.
{"formula": "BaGeTeO6", "space_group": "P-6c2", "property": "effective masses", "method": {"name": "r²SCAN without spin–orbit coupling or phonons, as the bare bands' conductivity masses, averaged over each edge's carriers at 300 K", "program": "The DFT code and BoltzTraP2 26.3.1", "known_error": "In our tests against HSE06 with spin–orbit coupling, r²SCAN's mean masses were 8% off for the electrons of 12 semiconductors and 13% off for the holes of nine, which were mostly too light."}, "notes": ["A carrier's mass is the harmonic mean over directions.", "The distance to the next band is the least at one k-point, among the states within 0.1 eV of the edge.", "The remaining notes are on the crystal's structure and ground state.", "The gap in r²SCAN is typically 20 to 30% too narrow, by our tests."], "values": {"electron_mass_mₑ": 0.52, "electron_masses_by_direction_mₑ": {"in the ab plane": 0.47, "along c": 0.68}, "electron_density_of_states_mass_mₑ": 0.52, "effective_density_of_conduction_states_at_300_K_per_cm3": 9.3e+18, "conduction_bottom_at": "Γ", "distance_to_the_next_conduction_band_eV": 0.49, "hole_mass_mₑ": 2.4, "hole_masses_by_direction_mₑ": {"in the ab plane": 3.0, "along c": 1.8}, "hole_density_of_states_mass_mₑ": 3.8, "effective_density_of_valence_states_at_300_K_per_cm3": 1.9e+20, "valence_top_at": "K", "distance_to_the_next_valence_band_eV": 0.08}, "structure": {"cell": {"a": 5.109, "c": 11.666}, "sites": [["Ba", "2b", 0, 0, 0.25], ["Ge", "2c", "1/3", "2/3", 0], ["Te", "2e", "2/3", "1/3", 0], ["O", "12l", 0.0039, 0.3885, 0.093]], "relaxed_in": "r²SCAN", "starting_structure": "a calculated one from the Open Quantum Materials Database"}, "ground_state": {"method": "r²SCAN", "program": "dft", "energy_above_hull_meV_per_atom": 0, "magnetic_order": "none"}, "run_times": {"this_property": ["r²SCAN single point with band energies (18 atoms, 50 k-points, bands at 30 k-points): 42 s on 4 vCPUs (AMD EPYC).", "r²SCAN single point with band energies, 4 runs (18 atoms, 50 k-points): from 17 s (bands at 141 k-points) to 60 s (bands at 320 k-points) on 16 vCPUs, summing to 2.2 min.", "BoltzTraP2, band interpolation and Boltzmann transport (18 atoms, 8 bands, 199 irreducible k-points): 3 s on 4 vCPUs (AMD EPYC).", "Together these used 39 vCPU-minutes."]}}